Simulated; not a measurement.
{"formula": "MnAlSi", "space_group": "I4mm", "property": "surface energy and band edges", "of": {"face": "(0 0 1)", "terminations": ["Al, with Mn at 1.37 Å beneath it as cut", "Si, with Mn at 1.12 Å beneath it as cut"]}, "method": {"name": "r²SCAN on a slab, with HSE06 for the band edges that are marked so", "program": "dft", "known_error": "In our tests on ten faces, ionisation energies were on average 0.4 eV off in HSE06 and 0.8 in r²SCAN, and up to 1.1 and 1.7 too low (MgO), and seven faces' affinities 0.3 and 0.4 eV off on average, and up to 0.9 and 1.2; the surface energy is untested."}, "notes": ["The slab has no spin, so any moment that Mn would take up at the face is left out.", "The band edges given are the crystal's own.", "The surface stress is rough: in our test on one face of a metal, it went from 0.8 to 1.9 N/m with the mesh and the thickness.", "The cut breaks 44.5 Al–Si (2.58 Å), 11.1 Mn–Al (2.59 Å) and 11.1 Mn–Si (2.84 Å) bonds per nm², for the two new faces together.", "The slab's two sides differ, so its energy and stress are their means, and any pair of numbers is in the order of the terminations.", "The slab is bare and stoichiometric. A learned potential (PET-OMat) chose its cut and starting positions, from which r²SCAN relaxed it, with its middle held. A reconstruction may have been missed.", "The remaining notes are on the crystal's structure and ground state.", "In an intermetallic compound, boride, carbide or silicide of a transition metal, the gap in r²SCAN can be too wide as well as too narrow."], "caution": "Some of these results are doubtful; see the notes after them.", "structure": {"cell": {"a": 2.998, "c": 7.925}, "sites": [["Mn", "2a", 0, 0, 0], ["Al", "2a", 0, 0, 0.3272], ["Si", "2a", 0, 0, 0.6419]], "relaxed_in": "r²SCAN", "starting_structure": "a calculated one from the Alexandria database", "slab": {"atoms": 18, "thickness_A": 23.8, "surface_cell": {"a": 3.0, "b": 3.0, "gamma": 90.0}}}, "values": {"mean_surface_energy_J_per_m2": 2.21, "ionisation_energy_eV": [3.57, 4.92], "electron_affinity_eV": [2.7, 4.05], "ionisation_energy_hse06_eV": [4.12, 5.78], "electron_affinity_hse06_eV": [2.08, 3.73], "work_function_eV": [3.04, 4.39], "mean_tensile_surface_stress_averaged_over_directions_N_per_m": 2.8, "outer_atoms_move_out_from_slab_middle_A": [{"Al": 0.01}, {"Si": -0.04}]}, "ground_state": {"method": "r²SCAN", "program": "dft", "energy_above_hull_meV_per_atom": 30, "magnetic_order": "none"}, "notes_on_the_results": {"notes": ["The slab has no gap, because its faces have states of their own or charge passes between them. Moments or a larger reconstruction could open a gap and lower the energy.", "HSE06 was run on a mesh that is coarse for a slab with no gap, so its band edges are less sure.", "The remaining notes are on the crystal's structure and ground state.", "The crystal lies 30 meV per atom above another structure of this formula, one from our own calculations in space group P4/nmm."]}, "run_times": {"this_property": ["The learned potential PET-OMat, first guess at the structure, which DFT may not use (3 atoms): 9 s on 4 vCPUs (AMD EPYC).", "The learned potential PET-OMat, screening and relaxations of candidate slabs, 3 runs (at most 128 atoms): from 21 s (1 face) to 82 s (12 faces) on 16 vCPUs, summing to 2.2 min.", "r²SCAN relaxation in a fixed cell, 11 runs (cell with vacuum): from 7 s (12 atoms, 169 k-points, 3 steps) to 1.9 min (48 atoms, 63 k-points, 5 steps) on 16 vCPUs (AMD EPYC), summing to 7.3 min.", "r²SCAN relaxation in a fixed cell (12 atoms, 64 k-points, cell with vacuum, 5 steps): 13 s on 4 vCPUs (AMD EPYC).", "r²SCAN single point, 14 runs: from 13 s (18 atoms, 361 k-points, cell with vacuum) to 3.0 min (48 atoms, 130 k-points, cell with vacuum) on 16 vCPUs (AMD EPYC), summing to 14 min.", "r²SCAN single point, 11 runs: from 8 s (3 atoms, 900 k-points) to 37 s (3 atoms, 8,664 k-points) on 4 vCPUs (AMD EPYC), summing to 3.6 min.", "HSE06 single point with band energies (3 atoms, 512 k-points, bands at 5 k-points): 12 s on 16 vCPUs (AMD EPYC).", "r²SCAN single point with band energies (3 atoms, 512 k-points, bands at 1 k-point): 6 s on 4 vCPUs (AMD EPYC).", "HSE06 single point, 4 runs (cell with vacuum): from 47 s (12 atoms, 49 k-points) to 26 min (36 atoms, 20 k-points) on 16 vCPUs (AMD EPYC), summing to 38 min.", "Together these used 17 vCPU-hours.", "These runs were for 4 cuts of its faces together."]}}